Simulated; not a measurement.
{"formula": "K3MnO4", "space_group": "I-42m", "property": "relaxed structure and formation energy", "method": {"name": "r²SCAN+U (U = 1.7 eV on Mn)", "program": "dft", "known_error": "On oxides and halides with a U in our tests, it missed measured formation enthalpies by 0.03 eV per atom and volumes by 1% on average. Its competing phases and elements may have used any of our builds. Put on one zero, their energies agreed within 0.13 meV per atom in nine of ten, but about one magnetic run in fifty ended in another state."}, "notes": ["A learned potential took the relaxation's first steps, and DFT finished it. No distortion of lower symmetry was looked for, except any that an order of spins or orbitals brings, so the crystal may be unstable against one.", "The hull is built from a list of measured and predicted phases of these elements, in the same method. Most of those were relaxed by a learned potential and then loosely by DFT, which in a few left the potential's cell as it was.", "The energies of the metals with a U, and of O₂, F₂ and Cl₂, each have a shift that is fitted to measured formation enthalpies.", "A label such as K1 counts that element's sites, in the structure's order.", "The formation energy is relative to bcc K, Mn's fitted energy and O₂'s fitted energy.", "A real form can lie above another if it is made at high pressure or temperature. DFT can also misrank two forms, as r²SCAN puts rutile above anatase, and hcp Co above bcc.", "Its gap is called direct or indirect in the zone of the magnetic cell, which is twice as large as the crystal's primitive cell and folds its bands.", "In our tests on oxides, the gap in r²SCAN with a U missed measured ones by 0.5 eV on average, and was about as often too wide as too narrow.", "r²SCAN+U can choose the wrong magnetic order, or give one to a crystal that really has none."], "caution": "Some of these results are doubtful; see the notes after them.", "structure": {"cell": {"a": 6.497, "c": 6.925}, "sites": [["K", "2a", 0, 0, 0], ["K", "4d", 0, 0.5, 0.25], ["Mn", "2b", 0, 0, 0.5], ["O", "8i", 0.1516, 0.1516, 0.3599]], "relaxed_in": "r²SCAN+U (U = 1.7 eV on Mn)", "before_relaxation": {"source": "a calculated one from the Materials Project", "space_group": "I-42m", "cell": {"a": 6.499, "c": 6.918}, "sites": [["K", "2a", 0, 0, 0], ["K", "4d", 0, 0.5, 0.25], ["Mn", "2b", 0, 0, 0.5], ["O", "8i", 0.1519, 0.1519, 0.3595]]}}, "values": {"formation_energy_eV_per_atom": -1.751, "energy_above_hull_meV_per_atom": 67, "band_gap_eV": 2.36, "gap_is_direct": false, "least_direct_gap_eV": 2.44, "density_g_per_cm3": 2.68, "volume_Å3_per_atom": 18.27, "magnetic_order": "antiferromagnetic", "kind_of_order_is_decided_in_this_method": true, "net_moment_μB_per_formula_unit": 0.0, "dimensions_of_bonding": 3, "is_polar": false, "nearest_neighbours_Å": {"Mn–O": 1.7, "K–O": 2.58}, "neighbours": {"K1": "8 O (4 at 2.85 and 4 at 3.34 Å) [distorted KO₈ triangular dodecahedron]", "K2": "4 O at 2.58 Å [KO₄, with angles of 95 and 146°]", "Mn": "4 O at 1.70 Å [MnO₄ tetrahedron]", "O": "1 Mn at 1.70 Å and 4 K (2 at 2.58, 1 at 2.85 and 1 at 3.34 Å)"}, "shortest_distances_of_other_pairs_Å": {"K–K": 3.46, "K–Mn": 3.46}, "lowest_mixture_of_other_formulas": [{"formula": "K11Mn4O16", "space_group": "I-42m", "share_of_atoms": 0.775, "formation_energy_eV_per_atom": -1.78, "structure_is_from": "the Materials Project"}, {"formula": "K4MnO4", "space_group": "P-1", "share_of_atoms": 0.225, "formation_energy_eV_per_atom": -1.689, "structure_is_from": "the Materials Project"}], "energy_above_that_mixture_meV_per_atom": 8}, "measured": ["Measured on K3MnO4 (phase not stated): density 2.78 g/cm³."], "notes_on_the_results": {"notes": ["The lowest orders that were compared lie within 1 meV per magnetic atom of each other, so in this method the crystal would order only below about 10 K, if at all, unless other pairs of spins couple more strongly.", "In a separate calculation of its elastic constants at 0 K, a strain lowered the structure's energy, so it came out mechanically unstable. These values are for it undistorted.", "The crystal lies 67 meV per atom above another structure of this formula, one built by analogy with a form of K₃CrO₄, in space group Pnma. That structure has a formation energy of −1.818 eV per atom and 16.9 Å³ per atom, and is listed with 32 atoms in its primitive cell. On its own mesh of k-points, that structure's gap is 2.4 eV in r²SCAN+U (a full calculation may find another magnetic order, and a gap that differs by about 1 eV).", "The relaxed crystal is itself among the listed phases, one from the Materials Project, and the Materials Project or the COD lists a sample in its space group.", "Occupations of the d shells' natural orbitals, out of 1 for each spin, with U = 1.7 eV on Mn: Mn, majority 0.99 × 2, 0.48 × 3 and minority 0.38 × 3, 0.26 × 2.", "The electrons with a U may settle in several states, and this is the lowest that a search found in this cell."]}, "run_times": {"relaxation_and_ground_state": ["r²SCAN+U single point, 13 runs: from 9 s (8 atoms, 4×4×4 k-mesh, spin-polarised) to 36 s (32 atoms, 16 k-points, spin-polarised, light settings) on 4 vCPUs (AMD EPYC), summing to 3.9 min.", "r²SCAN+U search for the lowest filling of the orbitals, 2 runs (spin-polarised, light settings): 7 s (8 atoms, 16 k-points) and 22 s (16 atoms, 3×3×3 k-mesh) on 4 vCPUs (AMD EPYC).", "r²SCAN+U relaxation (8 atoms, 4×4×4 k-mesh, spin-polarised, 5 steps): 20 s on 4 vCPUs (AMD EPYC).", "r²SCAN+U single point with band energies, 2 runs (16 atoms, 128 k-points, spin-polarised): 17 s (bands at 18 k-points) and 20 s (bands at 42 k-points) on 16 vCPUs (AMD EPYC).", "Together these used 29 vCPU-minutes."]}}